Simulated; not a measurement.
{"formula": "Sr2YTaO6", "space_group": "P2_1/c", "property": "the electronic and static permittivities, Born charges and optical vibrations at Γ", "method": {"name": "the dielectric response, starting from the crystal as relaxed in r²SCAN", "program": "our DFT code", "run_in": "r²SCAN", "as_run": ["Our DFT code calculated the response to a field and the vibrations at Γ by perturbation theory in r²SCAN, for the relaxed crystal."], "by_quantity": ["birefringence: r²SCAN, of the electrons alone, at long wavelengths; in size", "refractive index: r²SCAN, of the electrons alone, at long wavelengths"], "in_general": "Perturbation theory gives the electronic permittivity and, except in most magnets, the Born charges. Where it can't take the ground state's functional, another stands in. Harmonic vibrations give the ions' part. Against measurements, r²SCAN's electronic permittivity was typically 5% off (HSE06's 2%), at worst 31% high or 66% low, and the top frequency 3%. Across 120 crystals, r²SCAN's static permittivity was typically 4% off below 20, and 21% above. Our DFT code gives the electrons' response and force constants. A repeat uses VASP. Our own scripts take slopes where runs give only forces or Berry phases, impose symmetry and sum rules, find the modes, and apply Gonze and Lee's formulas."}, "notes": ["Our DFT code calculated the response to a field and the vibrations at Γ by perturbation theory in r²SCAN, for the relaxed crystal."], "structure": {"cell": {"a": 5.808, "b": 5.883, "c": 10.069, "beta": 125.03}, "sites": [["Sr", "4e", 0.258, 0.0362, 0.7497], ["Y", "2a", 0, 0, 0], ["Ta", "2d", 0.5, 0, 0.5], ["O", "4e", 0.1848, 0.0237, 0.2655], ["O", "4e", 0.2678, 0.6973, 0.041], ["O", "4e", 0.3502, 0.226, 0.0447]], "relaxed_in": "r²SCAN", "starting_structure": "a measured one from the Crystallography Open Database"}, "values": {"electronic_permittivity": 4.04, "static_permittivity": 26.3, "refractive_index": 2.009, "birefringence": 0.01, "lowest_optical_vibration_at_Γ_in_cm⁻¹": 87, "highest_vibration_at_Γ_without_the_longitudinal_shift_in_cm⁻¹": 800, "highest_vibration_at_Γ_with_the_longitudinal_shift_in_cm⁻¹": 800}, "notes_on_the_results": {"notes": ["Electronic permittivity ε∞, with the ions held: 4.04 along b, and from 4.01 to 4.05 in the plane of a and c, with a mean of 4.04. Well below the gap and above the vibrations, the mean gives a refractive index of 2.009, and the birefringence is 0.010.", "Born charges in e, as means over directions: Sr +2.47, Y +4.44, Ta +6.59, O1 −2.67 (principal values −4.31, −1.96 and −1.73), O2 −2.66 (principal values −4.31, −1.89 and −1.78), O3 −2.66 (principal values −4.34, −1.87 and −1.78).", "Static permittivity, with the ions free and the cell held: 26.1 along b, and from 24.4 to 28.6 in the plane of a and c, with a mean of 26.3. Of the 22.3 that the ions add to the mean, 2.76 comes from the vibration at 206 cm⁻¹ (kinetic energy 49% Y, 37% O and 11% Ta), 2.24 from that at 202 cm⁻¹ (42% Y, 41% O and 11% Ta) and 1.91 from that at 126 cm⁻¹ (51% Sr, 22% Ta, 15% O and 12% Y). The lowest vibration that adds 0.1 or more is at 94 cm⁻¹ (65% Sr and 29% Ta), and adds 0.31. The polar vibrations' mean frequency, weighted by what each adds and taken over inverse squares, is 170 cm⁻¹.", "Optical vibrations at Γ, without the longitudinal shift, run from 87 to 800 cm⁻¹, and number 57. The lowest one's kinetic energy is 41% Ta, 37% Sr and 15% O, and the highest one's 100% O. With the field that a long polar wave brings, the polar vibrations reach 701 cm⁻¹ at most, so the highest frequency is still the 800 of one that isn't polar."]}, "run_times": {"this_calculation": ["Our DFT code, r²SCAN DFPT Γ-point phonons, permittivity and Born charges with their ground state (20 atoms, 36 k-points, further k-points of its own for the field's response): 33 s on 16 vCPUs (AMD EPYC)."]}}